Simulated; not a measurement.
{"fragment": "Al(iPr-amd)(C2H5)2", "formula": "AlC12H27N2", "abbreviations": {"iPr-amd": "N,N'-diisopropylacetamidinate, C8H17N2"}, "face": "θ-CuAl₂(101)", "about": "Part of a network of reactions for the thermal atomic layer deposition of CuAl2 on itself. The slab was cut from the crystal at rev-vdW-DF2's lattice (a = 6.044, c = 4.870 Å), and is 6.3 Å thick, with its lowest 42% of atoms held and Al and Cu outermost. In rev-vdW-DF2 its surface energy is 20% above that of the lowest face that was tried, (001), at chemical potentials midway between those of the film's equilibria with its two neighbouring solids. In rev-vdW-DF2's tests of this slab with Cl, CO and an adatom, a finer k-mesh than the energies' moved an energy of adsorption by up to 0.03 eV (2.5%), a wider cell (where the site was the same) by 0.01 eV (1.1%), and more held layers by 0.11 eV (10.4%), where the percentages are of those energies' mean size. By rev-vdW-DF2's static energies this ending would take up more Al even at the film's Al-poor limit, so a lone fragment here binds to a face that would probably be partly covered. The film is taken to be this form of the crystal, though it may grow in another, or be amorphous.", "method": "Plane-wave PAW DFT. rev-vdW-DF2 made the structures and vibrations, from starts that learned potentials proposed, and r²SCAN+rVV10, optB88-vdW and RPBE are single points on those structures. optB88-vdW is close kin to rev-vdW-DF2, so their agreement shows little, and RPBE has no dispersion, so it binds large fragments too weakly. A star marks what is adsorbed. Each fragment is alone in its cell on a clean face, where a film that grows is crowded and rough. Energies are electronic, with no zero-point energy unless they say so. The slab is Al64Cu32, with its lowest 40 atoms held, in a cell of 1.88 nm² by 25 Å, with a dipole correction. Its k-mesh is 2×2 shifted for structures and 2×2 shifted for energies, which are extrapolated from a Gaussian smearing of 0.2 eV. Each energy had a search for lower electronic states. rev-vdW-DF2's also tested for a magnet, and the other methods have spin only where it found one. Free molecules and solids were relaxed in rev-vdW-DF2 too, in cells and meshes of their own, and each method has one cutoff for them and the slab. Atoms count as bonded within 1.22 times the sum of their covalent radii plus 0.1 Å, and hollows of different stacking aren't told apart. Wavenumbers are with the slab held still, so by the reduced mass the stretch of a bond to one of its atoms is too low, by up to about half where that atom is much the lighter.", "search": "The learned potential PET-MAD relaxed 112 starts, which were made by docking it at random sites. It then tried 96 changes to the lowest. Another learned potential relaxed 144 more starts. DFT relaxed 4 of the proposed structures.", "known_errors": ["Against 9 binding energies of H, O and small molecules on Ru, Rh and Ir, derived from measurements, the mean absolute error was 0.33 eV (29% of the mean size) in rev-vdW-DF2, 0.49 (43%) in r²SCAN+rVV10, 0.33 (29%) in optB88-vdW and 0.29 (25%) in RPBE. In rev-vdW-DF2, all of them were too strong. RPBE's error is mostly that of NH₃ and two alkanes, which it binds too weakly or not at all. In rev-vdW-DF2, 7 differences between them of over 0.2 eV (0.61 on average) were 25% off, and 100% had the right sign. So rev-vdW-DF2 missed our pass mark (0.2 eV and 25%, with differences under 50% off and 85% right in sign). Trends between faces are barely tested. No measured case had a halogen, a precursor or a large ligand, or was on Mo or a compound.", "In all 26 whole reactions that were checked against tabulated enthalpies (of metal halides, carbonyls and RuO₄), all four methods put the way from the gaseous precursor to the film too far uphill, by a mean 1.6 to 1.9 eV a molecule (47% to 57% of the mean size). Their spread doesn't show this error, and how it's shared among the steps is unknown.", "A random 75 early fragments were searched again, about three times as hard and from another seed. In rev-vdW-DF2 that found a state over 0.1 eV lower (3% of a mean formation energy) in 6 of them, by at most 0.8 eV. The larger ones among them had had about 50 to 65 starts on PET-MAD, where later ones have 112."], "first_starts_that_became_something_else_on_PET-MAD": {"Al(iPr-amd)(C2H5)* + C2H5*": 14}, "adsorption_energy_eV": {"reaction": "Al(iPr-amd)(C2H5)2(g) → Al(iPr-amd)(C2H5)2*", "rev-vdW-DF2": -1.07, "r²SCAN+rVV10": -1.18, "optB88-vdW": -1.24, "RPBE": 1.03, "range": "2.27 eV, 201% of their mean size (0.17 eV without RPBE)", "signs": "differ, but only by RPBE's"}, "formation_energy_eV": {"reaction": "Al(solid) + 12 CH4(g) + 2 NH3(g) → Al(iPr-amd)(C2H5)2* + 13.5 H2(g)", "rev-vdW-DF2": 7.14, "r²SCAN+rVV10": 8.22, "optB88-vdW": 6.62, "RPBE": 11.6, "range": "4.98 eV, 59% of their mean size (1.60 eV without RPBE)", "signs": "agree"}, "desorption": {"about": "Whole, by detailed balance with an ideal gas, assuming that every collision sticks with no barrier, on 15 sites a nm². It may react sooner. The adsorbate's atoms vibrate harmonically on a rigid slab, with imaginary modes and those under 50 cm⁻¹ raised to that, which understates the entropy of what is loosely bound.", "°C": [200, 300, 400], "rev-vdW-DF2_zero_point_change_on_adsorbing_eV": 0.03, "free_energy_of_adsorption_at_10_Pa_eV": {"rev-vdW-DF2": [0.58, 0.92, 1.25], "r²SCAN+rVV10": [0.47, 0.81, 1.14], "optB88-vdW": [0.41, 0.75, 1.08]}, "log10_rate_constant_per_s": {"rev-vdW-DF2": [9.9, 11.8, 13.0], "r²SCAN+rVV10": [8.7, 10.8, 12.2], "optB88-vdW": [8.1, 10.3, 11.7], "range": [1.8, 1.5, 1.3]}, "unbound_at_this_structure_or_too_weakly_bound_for_a_rate_in": ["RPBE"]}, "in_rev-vdW-DF2": {"bonded": "Al to 1 Al and 1 Cu; C to 1 Al; N to 1 Al (×2)", "bonds_to_the_slab_Å": {"Al1–Cu(s)": [2.5], "Al1–Al(s)": [3.0], "C20–Al(s)": [2.51], "N21–Al(s)": [2.01], "N32–Al(s)": [2.13]}, "own_bonds_Å": {"Al1–C2": 2.0, "C2–C5": 1.53, "Al1–C9": 2.01, "C9–C12": 1.53, "C16–C20": 1.5, "C20–N21": 1.31, "N21–C22": 1.47, "C22–C24": 1.53, "C22–C28": 1.53, "Al1–N32": 2.1, "C20–N32": 1.39, "N32–C33": 1.5, "C33–C35": 1.53, "C33–C39": 1.53}, "bader_charge_e": -0.41, "bader_charges_e": {"Al1": 2.13, "C2": -0.62, "C5": 0.02, "C9": -0.64, "C12": 0.03, "C16": 0.02, "C20": 0.96, "N21": -1.35, "C22": 0.33, "C24": 0.01, "C28": 0.02, "N32": -1.43, "C33": 0.32, "C35": 0.0, "C39": 0.02}, "work_function_eV": {"clean": 4.58, "with_it": 3.78}, "d_band_centre_of_the_bonded_atoms_when_clean_eV": -3.3, "largest_move_of_a_slab_atom_Å": 0.55, "wavenumbers_cm-1": "44 46 55 59 68 79 87 97 103 114 122 126 139 144 155 157 178 185 192 196 207 222 225 229 244 258 264 286 300 316 333 358 398 415 431 501 511 580 583 593 601 622 680 768 785 857 886 894 903 903 906 919 924 927 929 974 979 986 1015 1043 1105 1117 1119 1127 1140 1146 1156 1175 1204 1223 1268 1303 1309 1336 1343 1349 1351 1353 1360 1365 1370 1376 1379 1392 1414 1419 1423 1428 1431 1431 1437 1440 1443 1446 1450 1451 1452 1459 1563 2832 2840 2878 2889 2894 2908 2920 2936 2938 2942 2944 2950 2952 2961 2969 2977 2980 2986 3002 3003 3007 3013 3013 3016 3030 3032 3096", "poses_and_their_eV_above_it_on_the_structures_mesh": [["Al to 1 Al and 1 Cu; C to 1 Al; N to 1 Al (×2)", 0.0], ["Al to 1 Cu; N to 1 Al", 0.02], ["Al to 2 Al and 1 Cu; N to 1 Al", 0.15]], "structure_Å": "Al1 0.00 0.00 2.14; C2 1.36 0.68 3.45; H3 2.18 -0.04 3.57; H4 0.84 0.72 4.42; C5 1.96 2.06 3.15; H6 2.55 2.05 2.21; H7 2.64 2.42 3.95; H8 1.19 2.84 3.02; C9 -1.86 0.72 2.40; H10 -2.62 -0.08 2.49; H11 -2.09 1.23 1.44; C12 -2.01 1.74 3.54; H13 -1.29 2.57 3.43; H14 -3.02 2.18 3.57; H15 -1.82 1.28 4.52; C16 1.26 -2.67 4.53; H17 0.74 -3.59 4.83; H18 2.30 -2.74 4.87; H19 0.78 -1.83 5.05; C20 1.17 -2.47 3.05; N21 2.13 -2.60 2.18; C22 3.54 -2.92 2.48; H23 4.01 -2.96 1.48; C24 3.71 -4.31 3.09; H25 4.77 -4.60 3.04; H26 3.13 -5.06 2.51; H27 3.39 -4.37 4.14; C28 4.28 -1.82 3.24; H29 4.17 -0.85 2.74; H30 5.36 -2.07 3.26; H31 3.95 -1.71 4.28; N32 -0.01 -2.08 2.42; C33 -1.32 -2.64 2.86; H34 -2.03 -2.28 2.09; C35 -1.33 -4.17 2.79; H36 -2.34 -4.56 2.96; H37 -0.99 -4.52 1.80; H38 -0.67 -4.62 3.55; C39 -1.84 -2.15 4.22; H40 -1.65 -1.08 4.37; H41 -1.41 -2.71 5.06; H42 -2.93 -2.29 4.25; Cu(s) 0.60 0.00 -0.28; Al(s) 0.98 -2.35 0.55"}, "run_times": ["a search for a fragment's poses with the learned potential PET-MAD (138 atoms): 1,518 s on 16 vCPUs (AMD EPYC).", "relaxations with a learned potential, and not DFT (138 atoms): 40 s on one shared H100.", "rev-vdW-DF2 relaxation of a slab, 5 runs (96 to 138 atoms): 142 to 868 s each on 16 vCPUs (AMD EPYC, Intel Xeon).", "rev-vdW-DF2 single point on a slab, with a search for lower electronic states, 4 runs (96 to 138 atoms): 40 to 200 s each on 16 vCPUs (AMD EPYC, Intel Xeon).", "r²SCAN+rVV10 single point on a slab, with a search for lower electronic states, 2 runs (96 to 138 atoms): 136 to 149 s each on 16 vCPUs (AMD EPYC, Intel Xeon).", "optB88-vdW single point on a slab, with a search for lower electronic states, 2 runs (96 to 138 atoms): 31 to 64 s each on 16 vCPUs (AMD EPYC).", "RPBE single point on a slab, with a search for lower electronic states, 2 runs (96 to 138 atoms): 27 to 39 s each on 16 vCPUs (AMD EPYC).", "rev-vdW-DF2 force constants of an adsorbate by finite differences in the DFT code, 7 runs (138 atoms): 842 to 2,417 s each on 16 vCPUs (AMD EPYC, Intel Xeon)."]}